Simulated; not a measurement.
{"formula": "ThCr2B6", "space_group": "Immm", "property": "Seebeck coefficient against doping and temperature", "of": {"carriers": "holes"}, "method": {"name": "Boltzmann equation at a constant relaxation time, on HSE06's bands with spin–orbit coupling", "program": "The DFT code and BoltzTraP2 26.3.1", "known_error": "In our tests on five undoped semimetals at 300 K, it had the wrong sign in two, and missed the measured coefficients by 8 to 79 μV/K, while it gave another, Fe₂VAl, a false gap of about 1 eV. In later tests with the DFT code on ScAs and WSi₂, whose bands overlap by over 1 eV, it had the right signs, and missed their small coefficients by up to 7 μV/K. Our only test on a doped crystal whose bands overlap by over 0.1 eV in r²SCAN was Cu₃SbSe₄, which is really a semiconductor, and there it missed measured coefficients by up to 370 μV/K. Our tests had bands that were fitted to HSE06's levels at fewer k-points."}, "notes": ["Each mass is that of one parabolic band with as many holes and the same conductivity or Seebeck coefficient. Those are of the holes alone, and count the undoped crystal's own among them.", "The values without an axis are for grains of all orientations side by side.", "While one sign of carrier conducts, the coefficient depends on how the relaxation time changes with energy, and not on its length. The second set of values has scattering in proportion to the density of states, which in doped crystals missed measurements by more, nearly always falling short, and sometimes had the wrong sign. Among undoped semimetals it had the measured sign in CoSi, NbP, NbAs, TaAs and ScAs, but on r²SCAN's bands not in Fe₂VAl.", "Doping only moves the Fermi level in the static crystal's bands, which is crude at 10²¹ per cm³. Phonon drag and polarons are left out, and whether the crystal can be so doped or so heated isn't calculated."], "caution": "Some of these results are doubtful; see the notes after them.", "structure": {"cell": {"a": 3.107, "b": 6.553, "c": 8.341}, "sites": [["Th", "2a", 0, 0, 0], ["Cr", "4j", 0.5, 0, 0.3453], ["B", "4h", 0, 0.1404, 0.5], ["B", "8l", 0, 0.2361, 0.3035]], "relaxed_in": "r²SCAN", "starting_structure": "a measured one from the Crystallography Open Database"}, "values": {"net_doping_per_cm3": [1e+18, 1e+19, 1e+20, 1e+21], "seebeck_coefficient_microvolt_per_K": {"300 K": [4, 4, 4, 4], "600 K": [10, 10, 10, 9], "900 K": [13, 13, 13, 13]}, "seebeck_coefficient_with_scattering_by_density_of_states_microvolt_per_K": {"300 K": [4, 4, 3, -5], "600 K": [3, 3, 2, -8], "900 K": [0, 0, 0, -8]}, "seebeck_coefficient_by_axis_microvolt_per_K": {"a": {"300 K": [6, 6, 6, 5], "600 K": [14, 14, 14, 12], "900 K": [18, 18, 18, 17]}, "b": {"300 K": [5, 5, 5, 4], "600 K": [13, 12, 12, 10], "900 K": [19, 19, 19, 17]}, "c": {"300 K": [0, 0, 0, 0], "600 K": [-2, -2, -2, 0], "900 K": [-7, -7, -6, -3]}}, "conductivity_over_relaxation_time_1e18_per_ohm_m_s": {"300 K": [300, 300, 300, 310], "600 K": [300, 300, 300, 310], "900 K": [300, 300, 300, 310]}, "conductivity_over_relaxation_time_by_axis_1e18_per_ohm_m_s": {"a": {"300 K": [400, 400, 400, 420], "600 K": [400, 400, 400, 410], "900 K": [390, 390, 390, 410]}, "b": {"300 K": [310, 310, 310, 320], "600 K": [300, 300, 310, 320], "900 K": [300, 300, 300, 310]}, "c": {"300 K": [200, 200, 200, 200], "600 K": [200, 200, 200, 200], "900 K": [210, 210, 210, 210]}}, "undoped_seebeck_coefficient_microvolt_per_K": {"300 K": 4, "600 K": 10, "900 K": 13}, "undoped_seebeck_coefficient_with_scattering_by_density_of_states_microvolt_per_K": {"300 K": 4, "600 K": 3, "900 K": 0}, "undoped_seebeck_coefficient_by_axis_microvolt_per_K": {"a": {"300 K": 6, "600 K": 14, "900 K": 18}, "b": {"300 K": 5, "600 K": 13, "900 K": 19}, "c": {"300 K": 0, "600 K": -2, "900 K": -7}}, "undoped_conductivity_over_relaxation_time_1e18_per_ohm_m_s": {"300 K": 300, "600 K": 300, "900 K": 300}, "undoped_conductivity_over_relaxation_time_by_axis_1e18_per_ohm_m_s": {"a": {"300 K": 400, "600 K": 400, "900 K": 390}, "b": {"300 K": 310, "600 K": 300, "900 K": 300}, "c": {"300 K": 200, "600 K": 200, "900 K": 210}}, "undoped_carriers_of_each_sign_per_cm3": {"300 K": 2.9e+21, "600 K": 2.9e+21, "900 K": 3e+21}, "fermi_level_below_the_valence_band_top_eV": {"300 K": [0.61, 0.61, 0.62, 0.67], "600 K": [0.61, 0.61, 0.62, 0.66], "900 K": [0.61, 0.61, 0.61, 0.65]}, "conductivity_mass_in_electron_masses": {"300 K": [0.44, 0.44, 0.44, 0.47], "600 K": [0.45, 0.45, 0.46, 0.49], "900 K": [0.48, 0.48, 0.48, 0.51]}, "seebeck_mass_in_electron_masses": {"300 K": [1.1, 1.1, 1.1, 1.0], "600 K": [1.2, 1.2, 1.2, 1.2], "900 K": [1.3, 1.3, 1.3, 1.3]}, "highest_power_factor_over_relaxation_time_1e10_W_per_m_K2_s": {"300 K": 0.59, "600 K": 2.9, "900 K": 4.9}, "doping_at_that_power_factor_per_cm3": {"300 K": 1e+17, "600 K": 1e+17, "900 K": 4e+20}, "seebeck_coefficient_at_that_power_factor_microvolt_per_K": {"300 K": 4, "600 K": 10, "900 K": 13}, "overlap_of_these_bands_eV": 1.37}, "ground_state": {"method": "r²SCAN", "program": "dft", "energy_above_hull_meV_per_atom": 0, "magnetic_order": "none"}, "notes_on_the_results": {"notes": ["Those differ slightly, which adds to the error of any difference between the runs, and can by itself fail a check.", "HSE06's levels were calculated at every k-point. A rough fit to them, from r²SCAN's bands, served only to choose the first of those k-points.", "The bands have an overlap of 1.37 eV, against an overlap of 0.94 eV in r²SCAN with spin–orbit coupling. A narrow gap or an overlap can change much with the method, and these results with it. HSE06 places f bands only roughly, so these results would be unreliable if the narrow f bands of Th lay near a band edge, which this calculation doesn't tell.", "Within 0.3 eV of their top, the valence bands have maxima at the zone-boundary point k = (0.5, 0.5, 0.5) (2 valleys). Here k is in the reciprocal axes of the conventional cell. Valleys with a barrier of under 15 meV between them count as one. Where two bands cross, the interpolation can make the crossing look like a valley.", "The sums count the calculated bands' states within 1.2 eV of the band edges, with BoltzTraP2's limit on the Fermi function's argument (fd._FD_XMAX) set to 60. For the second set, our script finds the mean squared velocity at each energy in bins of 0.005 meV, on up to eight randomly shifted k-meshes.", "BoltzTraP2 interpolated the bands from 695 k-points that symmetry leaves distinct, and misses further points in and around the overlap by about 8 meV. As a check, the sums were repeated with those further points in the interpolation, and on a coarser mesh of the interpolated bands, each time with other random shifts. That changes the given tables of Seebeck coefficients and conductivities by 1% or less, with a coefficient's size taken as at least 86 μV/K and at most 500.", "If the real crystal has a gap, even HSE06 may leave it too narrow or closed, since the structure was relaxed without one, which can move the bonds that set it.", "The undoped crystal's own electrons and holes change the coefficient by 10 μV/K or more up to 10²¹ per cm³ at 300 K, up to 10²¹ at 600 K and up to 10²¹ at 900 K, and the second set's often at heavier doping and lower temperature too. Those values hang on the overlap, and on giving electrons and holes the same relaxation time.", "The undoped values hang on the overlap, and the coefficient above all on the assumption that electrons and holes have the same relaxation time.", "The highest power factor is sought among the dopings of 10¹⁷ to 10²¹ per cm³ that give the coefficient the carriers' own sign, and leave the Fermi level within 0.5 eV of the overlap. At 300 and 600 K it is still rising at one of those limits. At 300, 600 and 900 K its coefficient is under 100 μV/K in size, so the carriers' own conduction of heat would leave a poor thermoelectric."]}, "run_times": {"this_property": ["r²SCAN+SOC single point with band energies, 10 runs (9 atoms, 640 k-points): from 10 s (bands at 20 k-points) to 20 s (bands at 134 k-points) on 16 vCPUs (AMD EPYC), summing to 2.5 min.", "Gaussian-process model of a hybrid's correction to the bands, 5 runs: 1 to 2 s each on 4 vCPUs (AMD EPYC), summing to 7 s.", "HSE06+SOC single point with band energies, 4 runs (9 atoms, 81 k-points, light settings): from 32 s to 38 s (both of those: bands at 20 k-points) on 16 vCPUs (AMD EPYC), summing to 2.3 min.", "HSE06+SOC single point with band energies, 6 runs (9 atoms, 81 k-points, light settings): from 7.0 min (bands at 29 k-points) to 2.7 h (bands at 244 k-points) on 16 vCPUs (Intel Xeon), summing to 7.1 h.", "BoltzTraP2, band interpolation and Boltzmann transport, 3 runs (9 atoms, 8 bands): from 47 s to 80 s (both of those: 695 irreducible k-points) on 4 vCPUs (AMD EPYC), summing to 3.2 min.", "BoltzTraP2, band interpolation and search for valleys (9 atoms, 8 bands, 695 irreducible k-points): 39 s on 4 vCPUs (AMD EPYC).", "Together these used 116 vCPU-hours."]}}